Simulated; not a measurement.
{"molecule": "AlF3(NHMe2)", "what": "The cross section and rate for the ionisation of (dimethylamine)trifluoroaluminium by electrons, with its polarisability, in the gas", "formula": "C2H7AlF3N", "ligands": {"NHMe2": "dimethylamine"}, "about": "Each species is calculated as one molecule in vacuum, in its lowest form found. Molecules are chosen to fill series, and some have never been made.", "series": ["The ions of MF3(NHMe2), in the gas", "The ions of Al(NHMe2)X3, in the gas", "The ions of AlF3L (L neutral), in the gas"], "method": {"structure": "The lowest form found of the neutral, a singlet, from starts that the learned potential OrbMol-v2 proposed. It was relaxed in ωB97X-D3(BJ), in PySCF.", "cross_section": "The binary-encounter-Bethe (BEB) model of Kim and Rudd (Phys. Rev. A 50, 3954), a formula with no fitted constant, on the binding and kinetic energies of Hartree–Fock orbitals from PySCF 2.15.1. Those are in def2-TZVP. The level with the largest share (95%) of the orbital that ωB97X-D3(BJ)'s ion lacks is moved to ωB97M-V's vertical ionisation energy, as is any that lies above that, and the others keep Hartree–Fock's energies, which are often too deep. The rates depend strongly on those levels, so they're rougher than the peak. It's the total over all the ions that a collision gives, but leaves out excitation followed by autoionisation. Orbitals of like energies are listed together. Atoms beyond Ne have that basis uncontracted, and SBKJC core potentials, after Huo and Kim (Chem. Phys. Lett. 319, 576). Ionisation from those cores is left out.", "on_G₀W₀'s_levels": "The same sum, on ωB97X-D3(BJ)'s orbitals in that basis, with their binding energies from PySCF's G₀W₀ (density-fitted, by analytic continuation), and with no level moved. Each estimates a band of the photoelectron spectrum, without spin–orbit coupling, though beyond about 20 eV a real band often breaks up into satellites. Levels that DFT puts deeper than 40 eV only keep DFT's energies, and are marked so. A level's make-up is Löwdin's, in the free atoms' orbitals.", "dipole_and_polarisability": "ωB97M-V without its VV10 term, in PySCF, with all electrons in x2c-TZVPPall and diffuse functions. The polarisability is the electronic part alone, from the dipole in small static fields."}, "checks_against_measurements": ["On 13 measured peak cross sections of main-group molecules (etchants, CO2 and halides of Si, Ga, Ge and Sn), BEB on Hartree–Fock's levels is off by a mean of 1.54 Å² (20.6%), and it misses the limits that were set beforehand (20% in values, 50% in their differences, and 85% of those with the right sign). Its mean signed error is -9.8%, and its largest is 3.71 Å². Its differences between related molecules are 38% off, and 10 of the 11 that are clearly not zero have the right sign. On those 13, BEB on G₀W₀'s levels is off by 22.7%, and misses the limits too. On 7 more (alcohols, oxides of nitrogen and C2H2), which are too few to judge, the two are off by 12.5% and 20.6%, or 16.1% and 19.5% with a rough value for SiMe4.", "The rates, and the cross sections away from the peak, aren't checked.", "On 240 measured photoelectron bands up to 20 eV, of 50 small closed-shell molecules with no metal (matched in order), G₀W₀ is off by a mean of 0.24 eV (1.6%) and at most 1.0 eV, which passes the limit of 3% that was set beforehand. On 58 measured first bands of closed shells, many with heavy atoms, G₀W₀ is off by a mean of 0.15 eV (1.3%) and at most 0.5 eV, which passes the limit of 3% that was set beforehand. Radicals' aren't checked.", "On 16 measured polarisabilities (of hydrides, halides, three metallocenes and OsO4), ωB97M-V is off by a mean of 0.31 Å³ (3.6%), which passes the limit of 6% that was set beforehand, as do its trends. It had no case like this one, so this counts as unchecked."], "vertical_ionisation_energy_eV": {"ωB97M-V": 12.23, "PBE0-D3(BJ)": 11.9, "r²SCAN-D4": 11.46, "B2GP-PLYP-D3(BJ)": 12.36, "CCSD(T)": 12.54}, "Hartree–Fock_orbitals_[binding_eV,kinetic_eV,electrons]": [[13.7, 43.9, 2, "moved to the ionisation energy"], [15.4, 38.0, 4], [15.7, 81.0, 2], [16.0, 65.6, 2], [16.2, 57.9, 2], [16.2, 78.6, 4], [16.5, 66.3, 2], [16.5, 74.3, 2], [17.3, 76.1, 4], [18.0, 39.4, 2], [18.2, 63.1, 2], [19.2, 40.1, 2], [20.2, 33.6, 2], [25.1, 37.7, 2], [27.3, 37.2, 2], [35.0, 47.4, 2], [41.1, 103.9, 6], [307.4, 435.9, 4], [425.8, 601.9, 2], [713.6, 1013.4, 6]], "BEB_cross_section_Å²": {"15 eV": 0.19, "20 eV": 1.81, "30 eV": 5.69, "50 eV": 9.75, "70 eV": 11.2, "100 eV": 11.7, "200 eV": 10.2, "500 eV": 6.47, "1000 eV": 4.05}, "its_peak": {"eV": 98, "Å²": 11.7}, "BEB_rate_coefficient_for_Maxwellian_electrons_m³_per_s": {"kT = 2 eV": {"value": 4.3e-17, "with_the_methods'_highest_and_lowest_ionisation_energies": [3.9e-17, 5.7e-17]}, "kT = 3 eV": {"value": 6.4e-16, "with_the_methods'_highest_and_lowest_ionisation_energies": [6.1e-16, 7.4e-16]}, "kT = 5 eV": {"value": 6.9e-15, "with_the_methods'_highest_and_lowest_ionisation_energies": [6.7e-15, 7.4e-15]}, "kT = 10 eV": {"value": 5.3e-14, "with_the_methods'_highest_and_lowest_ionisation_energies": [5.3e-14, 5.5e-14]}}, "on_G₀W₀'s_levels": {"G₀W₀_levels_[binding_eV,kinetic_eV,electrons,make-up]": [[12.8, 53.1, 2, "45% N 2p, 21% F 2p"], [13.8, 86.9, 2, "99% F 2p"], [14.1, 82.0, 4, "96% F 2p"], [14.5, 80.4, 4, "96% F 2p"], [14.7, 35.4, 2, "52% C 2p, 32% H 1s"], [14.7, 67.1, 2, "72% F 2p"], [15.2, 63.5, 2, "60% F 2p"], [15.3, 51.6, 2, "41% F 2p, 26% C 2p"], [15.4, 76.7, 2, "89% F 2p"], [15.6, 31.7, 2, "56% C 2p, 33% H 1s"], [16.5, 67.4, 2, "77% F 2p"], [16.9, 36.8, 2, "45% C 2p, 31% N 2p"], [17.8, 32.8, 2, "38% C 2p, 29% N 2p"], [18.8, 33.1, 2, "39% N 2p, 30% C 2p"], [22.9, 38.6, 2, "35% H 1s, 29% C 2s"], [24.6, 38.5, 2, "48% C 2s, 30% H 1s"], [30.5, 48.5, 2, "49% N 2s"], [35.5, 104.5, 6, "89% F 2s"], [281.4, 435.5, 4, "99% C 1s", "DFT's"], [394.5, 601.4, 2, "100% N 1s", "DFT's"], [672.0, 1012.9, 6, "100% F 1s", "DFT's"]], "BEB_cross_section_Å²": {"15 eV": 0.267, "20 eV": 2.68, "30 eV": 7.08, "50 eV": 11.5, "70 eV": 13.0, "100 eV": 13.4, "200 eV": 11.5, "500 eV": 7.22, "1000 eV": 4.5}, "its_peak": {"eV": 94, "Å²": 13.4}, "BEB_rate_coefficient_for_Maxwellian_electrons_m³_per_s": {"kT = 2 eV": 6.2e-17, "kT = 3 eV": 9.1e-16, "kT = 5 eV": 9.3e-15, "kT = 10 eV": 6.7e-14}, "agreement": "Its first level, at 12.76 eV, is 4% above ωB97M-V's vertical ionisation energy. Its peak is 14% above that on Hartree–Fock's levels, and its rate at kT = 3 eV is 43% above theirs."}, "in_ωB97M-V": {"dipole_moment_D": 6.43, "mean_polarisability_Å³": 8.2}, "atoms_in_ωB97X-D3(BJ)_Å": "Al 0.000 0.000 0.000; F 1.341 0.978 -0.149; F -0.680 -0.087 1.519; F -1.063 0.009 -1.283; C 1.750 -2.049 0.947; N 0.822 -1.791 -0.177; C 1.482 -1.923 -1.497; H 2.539 -1.284 0.928; H 2.206 -3.048 0.862; H 1.200 -1.964 1.893; H 0.061 -2.466 -0.129; H 0.741 -1.745 -2.287; H 1.929 -2.923 -1.617; H 2.267 -1.159 -1.570", "run_times": ["ωB97X-D3(BJ) relaxations of a neutral species, with its vibrations, and its single points in four functionals and with spin–orbit coupling, and its ions at that structure, its Hartree–Fock orbitals and its dipole in small fields, in PySCF (14 atoms): 627 s on 8 vCPUs (AMD EPYC).", "ωB97X-D3(BJ) single points of a neutral and its cation, with the neutral's Hartree–Fock orbitals and G0W0 levels, in PySCF (14 atoms): 110 s on 4 vCPUs (Intel Xeon)."]}